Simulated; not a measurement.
{"formula": "CdCr2SnO6", "space_group": "R3", "property": "magnetic ground state among collinear orders", "method": {"name": "r²SCAN+U (U = 1 eV on Cr)", "program": "dft", "known_error": "On oxides and halides with a U in our tests, it told rightly whether a magnet has a net moment or is an antiferromagnet in 158 of 184, missed measured ordered moments by 0.3 μB on average, and gave an order to 10 of 11 that really have none. Its competing phases and elements may have used any of our builds. Put on one zero, their energies agreed within 0.13 meV per atom in nine of ten, but about one magnetic run in fifty ended in another state."}, "notes": ["The moments are spins alone, and a site's is that within a sphere whose radius is about 0.4 of its atom's shortest bond.", "A label such as Cr1 counts that element's sites, in the structure's order.", "The values with spin–orbit coupling rest on a further run, with no atom moved and the spins started along c. All the others leave it out.", "In our tests on oxides, the gap in r²SCAN with a U missed measured ones by 0.5 eV on average, and was about as often too wide as too narrow."], "caution": "Some of these results are doubtful; see the notes after them.", "structure": {"cell": {"a": 5.257, "c": 13.861}, "sites": [["Cd", "3a", 0, 0, 0], ["Cr", "3a", 0, 0, 0.2222], ["Cr", "3a", 0, 0, 0.7259], ["Sn", "3a", 0, 0, 0.5195], ["O", "9b", 0.0342, 0.3422, 0.8], ["O", "9b", 0.0782, 0.7235, 0.2944]], "relaxed_in": "r²SCAN+U (U = 1 eV on Cr)", "starting_structure": "a calculated one from the Alexandria database"}, "values": {"magnetic_order": "antiferromagnetic", "kind_of_order_is_decided_in_this_method": true, "net_moment_μB_per_formula_unit": 0.0, "site_moments_μB": {"Cr1": [2.43, -2.43], "Cr2": [2.46, -2.46]}, "with_spin_orbit": {"sizes_of_spin_moments_μB": {"Cr": 2.44}}, "without_it_on_the_same_k_points": {"sizes_of_spin_moments_μB": {"Cr": 2.44}}, "list_of_orders": [{"order": "the ground state's order (spins opposed in none of the Cr1–Cr2 pairs at 3.78 Å and all at 3.85 Å)", "energy_meV_per_magnetic_atom": -1.3}, {"order": "parallel spins", "energy_meV_per_magnetic_atom": 0}, {"order": "spins opposed in 1/3 of the Cr1–Cr2 pairs at 3.78 Å and 1/3 at 3.85 Å", "energy_meV_per_magnetic_atom": 0.1}, {"order": "spins opposed in 1/3 of the Cr1–Cr2 pairs at 3.78 Å and 2/3 at 3.85 Å", "energy_meV_per_magnetic_atom": 0.5}]}, "ground_state": {"method": "r²SCAN+U", "program": "dft", "energy_above_hull_meV_per_atom": 75}, "notes_on_the_results": {"notes": ["By their coarse meshes of k-points, the list's energies can be several meV off.", "Spins are parallel out to 3.78 Å, and opposed in all of the Cr1–Cr2 pairs at 3.85 Å and in none of the Cr1–Cr1 pairs at 5.26 Å. The spins form (001) layers 2.4 Å apart, two up and two down. The pairs that O bridges at over 140° are Cr–O–Cr at 3.85 Å (148°), all opposed.", "This is the lowest state found from nine collinear starts. The list's distances and energies, per Cr, are from rougher runs with fewer k-points, on the structure relaxed from parallel spins. With the two compared states relaxed and with the full k-points, this state lies 2.2 meV per Cr below parallel spins. The list leaves out further states, from +2.0 up."]}}